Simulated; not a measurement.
{"step": "Mo((CH3)3CN)2(N(CH3)2)(NH)* + H* → Mo((CH3)3CN)2(NH)* + HN(CH3)2*", "face": "β-Mo₂N(001)", "about": "Part of a network of reactions for the thermal atomic layer deposition of Mo2N on itself. The slab was cut from the crystal at rev-vdW-DF2's lattice (a = 4.244, c = 7.987 Å), and is 10.3 Å thick, with its lowest 67% of atoms held and Mo and N outermost. In rev-vdW-DF2 it had the lowest surface energy of 12 endings with the film's own formula, of 8 low-index faces that aren't polar, each in its smallest cell. In rev-vdW-DF2's tests of this slab with Cl, CO and an adatom, a finer k-mesh than the energies' moved an energy of adsorption by up to 0.03 eV (1.3%), a wider cell (where the site was the same) by 0.01 eV (0.4%), and more held layers by 0.01 eV (0.6%), where the percentages are of those energies' mean size. In rev-vdW-DF2 3.5% of the bulk crystal's phonon modes are imaginary, down to 125i cm⁻¹, so it may distort, though this slab didn't. By that functional's static energies this ending would take up more N wherever the film is stable, so a lone fragment here binds to a face that would probably be partly covered. Vibrations are taken on a rigid slab, so by the reduced mass the stretch of a bond to one of its N, other than H's, can be a quarter or more too low. The film is taken to be this form of the crystal, though it may grow in another, or be amorphous.", "method": "Plane-wave PAW DFT in our DFT code. rev-vdW-DF2 made the structures and vibrations, from starts that learned potentials proposed, and r²SCAN+rVV10, optB88-vdW and RPBE are single points on those structures. optB88-vdW is close kin to rev-vdW-DF2, so their agreement shows little, and RPBE has no dispersion, so it binds large fragments too weakly. A star marks what is adsorbed. Each fragment is alone in its cell on a clean face, where a film that grows is crowded and rough. Energies are electronic, with no zero-point energy unless they say so. The slab is Mo108N54, with its lowest 108 atoms held, in a cell of 1.62 nm² by 27.5 Å, with a dipole correction. Its k-mesh is 2×2 shifted for structures and 2×2 shifted for energies, which are extrapolated from a Gaussian smearing of 0.2 eV. Each energy had a search for lower electronic states. rev-vdW-DF2's also tested for a magnet, and the other methods have spin only where it found one. Wavenumbers are with the slab held still, so by the reduced mass the stretch of a bond to one of its atoms is too low, by up to about half where that atom is much the lighter. Reactants and products are each at their lowest found, and apart, from runs that aren't among those timed here. Atoms count as bonded within 1.22 times the sum of their covalent radii plus 0.1 Å, and hollows of different stacking aren't told apart.", "search": "The learned potential PET-MAD began 18 scans and 40 guesses with the bonds half made, and refined the lowest, which it also tried at 24 other places. Another learned potential climbed from 32 copies of the lowest tops. DFT tried 2 of the lowest paths, and a lower one may exist. Moves between sites and conformers are taken to be faster than the step. One calculator jumped between all these structures, which is the likely cause of any warning on its trajectory's energy.", "known_errors": ["Against 15 barriers of small molecules on Ru, Rh, Ir and NiAl, derived from measurements (three are those of functionals that match molecular beams, one of them RPBE), the mean absolute error was 0.41 eV (46% of the mean size) in rev-vdW-DF2, 0.50 (55%) in r²SCAN+rVV10, 0.35 (39%) in optB88-vdW and 0.16 (18%) in RPBE. On average rev-vdW-DF2 put the 7 from the gas 0.56 eV (77%) too low, the 5 splittings on the surface 0.29 eV (31%) too low and the 3 recombinations 0.28 eV (22%) too high. In rev-vdW-DF2, 29 differences between them of over 0.2 eV (0.87 on average) were 58% off, and 86% had the right sign. So rev-vdW-DF2 missed our pass mark (0.2 eV and 25%, with differences under 50% off and 85% right in sign). RPBE met it. Trends between faces are barely tested. No measured case had a halogen, a precursor or a large ligand, or was on Mo or a silicide.", "In all 26 whole reactions that were checked against tabulated enthalpies (of metal halides, carbonyls and RuO₄), all four methods put the way from the gaseous precursor to the film too far uphill, by a mean 1.6 to 1.9 eV a molecule (47% to 57% of the mean size). Their spread doesn't show this error, and how it's shared among the steps is unknown.", "A random 162 steps were searched again on PET-MAD alone, about three times as hard and from another seed. In rev-vdW-DF2 its top was over 0.1 eV lower (about 14% of a typical barrier) in 24, and that much higher in 11. Only 10 of the lower ones were converged saddles that lead to the products, and those were at most 0.5 eV lower.", "As a test of the program alone, VASP made r²SCAN+rVV10 single points on the same structures for 1099 steps of smaller fragments without spin. Its barriers differed from our DFT code's by a mean 0.004 eV (0.6% of their mean size), and by at most 0.03."], "outcome": "The top is a saddle that was converged on DFT's forces, with a negative curvature along its mode. DFT relaxations from its two sides gave the structures before and after it. Those could stop at 0.05 eV/Å, so either may be a shelf and no true minimum. It's the highest point of a path of several stages, not all of which DFT followed.", "top_above_the_reactants_eV": {"rev-vdW-DF2": 1.64, "r²SCAN+rVV10": 1.7, "optB88-vdW": 1.63, "RPBE": 1.59, "range": "0.11 eV, 7% of their mean size (0.07 eV without RPBE)"}, "reaction_energy_eV": {"rev-vdW-DF2": 0.37, "r²SCAN+rVV10": 0.38, "optB88-vdW": 0.36, "RPBE": -0.21, "range": "0.59 eV, 179% of their mean size (0.02 eV without RPBE)", "signs": "differ, but only by RPBE's"}, "rates": {"about": "By transition-state theory, at kT/h over the highest in free energy of the top and the two sides, with no tunnelling, diffusion or count of equivalent paths. Where two fragments meet, a constant is per site, and is to be multiplied by both coverages. The adsorbate's atoms vibrate harmonically on a rigid slab, with imaginary modes and those under 50 cm⁻¹ raised to that, which understates the entropy of what is loosely bound.", "°C": [200, 300, 400], "forward": {"rev-vdW-DF2_zero_point_change_to_the_top_eV": 0.05, "rev-vdW-DF2_prefactor_over_the_top_at_300_°C_per_s": "5.2e+12", "log10_rate_constant_per_s": {"rev-vdW-DF2": [-5.2, -2.1, 0.1], "r²SCAN+rVV10": [-5.9, -2.7, -0.4], "optB88-vdW": [-5.2, -2.1, 0.1], "RPBE": [-4.8, -1.7, 0.5], "range": [1.1, 1.0, 0.9], "range_without_RPBE": [0.7, 0.6, 0.5]}}, "backward": {"rev-vdW-DF2_zero_point_change_to_the_top_eV": -0.2, "rev-vdW-DF2_prefactor_over_the_top_at_300_°C_per_s": "2.8e+11", "log10_rate_constant_per_s": {"rev-vdW-DF2": [0.0, 2.0, 3.5], "r²SCAN+rVV10": [-0.6, 1.5, 3.1], "optB88-vdW": [-0.1, 1.9, 3.4], "RPBE": [-5.7, -2.7, -0.5], "range": [5.7, 4.7, 4.0], "range_without_RPBE": [0.6, 0.5, 0.4]}}}, "in_rev-vdW-DF2": {"apart": {"Mo((CH3)3CN)2(N(CH3)2)(NH)*": "Mo to 4 Mo; N to 1 Mo (×4)", "H*": "H to 4 Mo", "Mo((CH3)3CN)2(NH)*": "Mo to 4 Mo and 1 N; N to 1 Mo (×2); N to 2 Mo", "HN(CH3)2*": "N to 1 Mo"}, "along_the_path": {"before": {"eV_against_the_top_on_the_structures_mesh": -1.46, "parting_Mo1–N34_Å": 2.25, "forming_N34–H41_Å": 2.88, "bonded": "Mo to 4 Mo; H to 1 Mo; N to 1 Mo (×4); H to 5 Mo"}, "top": {"eV_against_the_top_on_the_structures_mesh": 0.0, "parting_Mo1–N34_Å": 2.44, "forming_N34–H41_Å": 1.33, "bonded": "Mo to 4 Mo; N to 1 Mo (×4); H to 1 Mo"}, "after": {"eV_against_the_top_on_the_structures_mesh": -0.45, "parting_Mo1–N34_Å": 2.38, "forming_N34–H41_Å": 1.03, "bonded": "Mo to 4 Mo; H to 1 Mo; N to 1 Mo (×3)"}}, "at_the_top": {"bonds_to_the_slab_Å": {"Mo1–Mo(s)": [2.74, 2.77, 2.79, 2.96], "N15–Mo(s)": [1.98], "N29–Mo(s)": [2.0], "N34–Mo(s)": [2.34], "N39–Mo(s)": [1.95], "H41–Mo(s)": [1.88]}, "own_bonds_Å": {"C2–C6": 1.54, "C6–C7": 1.54, "C6–C11": 1.54, "Mo1–N15": 1.96, "C6–N15": 1.47, "C16–C20": 1.54, "C20–C21": 1.54, "C20–C25": 1.54, "Mo1–N29": 2.0, "C20–N29": 1.47, "Mo1–N34": 2.44, "C30–N34": 1.48, "N34–C35": 1.48, "Mo1–N39": 2.0, "N34–H41": 1.33}, "bader_charge_e": -1.49, "bader_charges_e": {"Mo1": 1.35, "C2": -0.04, "C6": 0.38, "C7": 0.01, "C11": 0.02, "N15": -1.09, "C16": -0.01, "C20": 0.38, "C21": 0.01, "C25": 0.02, "N29": -1.14, "C30": 0.29, "N34": -1.0, "C35": 0.29, "N39": -1.19}, "work_function_eV": {"clean": 4.16, "with_it": 3.18}, "d_band_centre_of_the_bonded_atoms_when_clean_eV": -0.31, "largest_move_of_a_slab_atom_Å": 0.19, "wavenumbers_cm-1": "1084i 70 76 84 92 102 115 122 136 143 150 169 197 211 219 224 227 231 240 247 251 265 269 278 286 295 304 324 326 329 365 376 389 396 405 448 474 482 491 502 516 532 568 628 638 731 767 771 867 869 880 884 891 895 915 926 961 970 975 980 1004 1005 1006 1077 1106 1127 1141 1146 1173 1179 1185 1190 1191 1272 1280 1309 1324 1343 1350 1371 1396 1402 1404 1407 1414 1416 1420 1425 1429 1430 1434 1434 1438 1444 1451 1454 1494 1531 2724 2758 2818 2857 2877 2878 2934 2943 2952 2959 2962 2964 2967 2968 2991 3000 3004 3021 3022 3029 3030 3034 3055 3070 3385", "structure_Å": "Mo1 0.00 0.00 1.76; C2 -3.78 -1.65 2.47; H3 -4.52 -1.27 1.72; H4 -4.39 -2.02 3.31; H5 -3.18 -2.49 2.10; C6 -2.88 -0.47 2.89; C7 -2.08 -0.92 4.13; H8 -1.58 -1.88 3.93; H9 -1.32 -0.18 4.40; H10 -2.75 -1.05 4.99; C11 -3.77 0.73 3.24; H12 -3.18 1.57 3.62; H13 -4.52 0.46 4.00; H14 -4.32 1.07 2.34; N15 -1.96 -0.10 1.80; C16 -1.38 3.80 2.62; H17 -1.21 4.48 1.75; H18 -2.21 3.10 2.40; H19 -1.68 4.45 3.45; C20 -0.07 3.04 2.91; C21 1.08 4.05 2.92; H22 2.03 3.61 3.25; H23 0.85 4.91 3.58; H24 1.22 4.47 1.89; C25 -0.19 2.42 4.32; H26 -0.22 3.21 5.09; H27 -1.11 1.83 4.41; H28 0.67 1.77 4.53; N29 0.12 1.99 1.90; C30 2.76 -1.34 2.90; H31 2.25 -1.29 3.87; H32 3.85 -1.39 3.06; H33 2.43 -2.25 2.37; N34 2.42 -0.14 2.09; C35 2.99 1.04 2.77; H36 4.10 0.97 2.78; H37 2.64 1.08 3.81; H38 2.69 1.95 2.25; N39 0.12 -2.00 1.87; H40 0.12 -2.73 2.59; H41 3.38 -0.35 1.20; Mo(s) -1.99 -0.04 -0.17; Mo(s) 2.19 -0.04 -0.23; Mo(s) 0.11 -2.09 -0.08; Mo(s) 0.11 2.01 -0.09"}}, "notes": ["Whatever has over nine atoms other than H is in a wider cell than the rest. Each energy is taken against its own cell's clean slab."], "doubts": ["Some of these results are doubtful; see the notes after them."], "notes_on_the_results": {"doubts": ["Mo((CH3)3CN)2(N(CH3)2)(NH)* had the program's warning on its electronic state: density in vacuum.", "The top had the program's warning on its electronic state: density in vacuum."]}, "run_times": ["a search for a fragment's poses with the learned potential PET-MAD (202 atoms): 3,079 s on 16 vCPUs (Intel Xeon).", "a search for a step's saddles with the learned potential PET-MAD (203 atoms): 3,625 s on 16 vCPUs (AMD EPYC).", "rev-vdW-DF2 search for a saddle and its ends in our DFT code, with the learned potential PET-MAD choosing the steps, 2 runs (203 atoms): 1,866 to 12,517 s each on 16 vCPUs (AMD EPYC, Intel Xeon).", "rev-vdW-DF2 relaxation of a slab in our DFT code (162 atoms): 446 s on 16 vCPUs (Intel Xeon).", "rev-vdW-DF2 single point on a slab in our DFT code, with a search for lower electronic states, 3 runs (162 to 203 atoms): 73 to 807 s each on 16 vCPUs (AMD EPYC, Intel Xeon).", "r²SCAN+rVV10 single point on a slab in our DFT code, with a search for lower electronic states, 2 runs (162 to 203 atoms): 229 to 384 s each on 16 vCPUs (AMD EPYC).", "optB88-vdW single point on a slab in our DFT code, with a search for lower electronic states, 2 runs (162 to 203 atoms): 88 to 125 s each on 16 vCPUs (AMD EPYC, Intel Xeon).", "RPBE single point on a slab in our DFT code, with a search for lower electronic states, 2 runs (162 to 203 atoms): 68 to 107 s each on 16 vCPUs (AMD EPYC).", "searches for saddles and their ends with a learned potential, and not DFT (203 atoms): 25 s on one shared H100.", "rev-vdW-DF2 force constants of an adsorbate by finite differences in our DFT code, 7 runs (203 atoms): 1,611 to 3,536 s each on 16 vCPUs (AMD EPYC, Intel Xeon)."]}